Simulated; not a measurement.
{"series": "Guests in place of Si at the coincidence interface of B20 CoSi(001) with bcc Ta(110)", "what_changes": "the guest", "about": "These values are gathered from the members' own records, and the series may have further members that aren't given here. A pair of members is compared in the methods that have both. The methods disagree on it if two put it in opposite orders, each by more than any stated margin, and it's otherwise too close to tell if one is within that margin. Signs are counted likewise. A percentage is null where the mean size is within the margin. Agreement between methods doesn't show that they're right.", "quantities": [{"quantity": "segregation energy, in eV: the guest's lowest form at the interface less its lowest in the bulk, so negative where it's bound", "methods_and_checks": [{"for": ["C in place of Si", "S in place of Si", "Cl in place of Si"], "about": "r²SCAN relaxations, from a learned potential's search, with the other methods as single points on those structures, scaled to their own lattices. They're at 0 K, with one guest in a small periodic cell. A guest is kept to its named sort of site, in the bulk too, though it may prefer another. In our tests on 6 cases at interfaces, twice the area moved the lowest segregation energy by 0.04 eV on average (8% of the mean size, and at most 0.11 eV), and the change in the work of separation by 0.07 eV on average (8% of the mean size, and at most 0.18 eV). Harder searches on other potentials found a form over 0.05 eV lower, in the bulk or at the interface, in none of 20 random cases, and on the faces in 4 of 20. None of those tests had a compound wire or SiO2. Too few measurements could be compared to pass or fail our segregation energies at interfaces. Against the only one, a loosely measured enthalpy at Al's interface with Al₂O₃, r²SCAN bound the guest too weakly, by 57% of the measured size."}, {"for": ["Co in place of Si"], "about": "r²SCAN relaxations, from a learned potential's search, with the other methods as single points on those structures, scaled to their own lattices. They're at 0 K, with one guest in a small periodic cell. A guest is kept to its named sort of site, in the bulk too, though it may prefer another. In our tests on 6 cases at interfaces, twice the area moved the lowest segregation energy by 0.04 eV on average (8% of the mean size, and at most 0.11 eV), and the change in the work of separation by 0.07 eV on average (8% of the mean size, and at most 0.18 eV). Harder searches on other potentials found a form over 0.05 eV lower, in the bulk or at the interface, in none of 20 random cases, and on the faces in 4 of 20. None of those tests had a compound wire or SiO2. Too few measurements could be compared to pass or fail our segregation energies at interfaces. Against the only one, a loosely measured enthalpy at Al's interface with Al₂O₃, r²SCAN bound the guest too weakly, by 57% of the measured size."}], "members": [{"member": "C in place of Si", "note": "r²SCAN gives CoSi moments here that are probably that functional's error, and which have moved its values at such interfaces by up to about 30%. So the other methods are the better guide. Some forms at the interface were set aside, since their host stayed below the clean cell's energy without the guest. So that cell isn't its own lowest form. A form at the interface that relaxed about 0.2 eV lower isn't counted, since in it the host took a lower form of its own, whose gain isn't in that figure. In r²SCAN, at the interface, the final single point has forces of up to 0.25 eV/Å, so the form may lie somewhat lower. In r²SCAN, at the interface, the cell without the guest is magnetic, which may be an artefact.", "r²SCAN": -3.01, "PBEsol": -2.77, "RPBE": -2.68}, {"member": "S in place of Si", "note": "r²SCAN gives CoSi moments here that are probably that functional's error, and which have moved its values at such interfaces by up to about 30%. So the other methods are the better guide. In r²SCAN, at the interface, the cell without the guest is magnetic, which may be an artefact.", "r²SCAN": -1.8, "PBEsol": -1.43, "RPBE": -1.58}, {"member": "Cl in place of Si", "note": "r²SCAN gives CoSi moments here that are probably that functional's error, and which have moved its values at such interfaces by up to about 30%. So the other methods are the better guide. In r²SCAN, at the interface, the cell without the guest is magnetic, which may be an artefact.", "r²SCAN": -2.69, "PBEsol": -2.24, "RPBE": -2.28}, {"member": "Co in place of Si", "note": "r²SCAN gives CoSi moments here that are probably that functional's error, and which have moved its values at such interfaces by up to about 30%. So the other methods are the better guide. Some forms at the interface were set aside, since their host stayed below the clean cell's energy without the guest. So that cell isn't its own lowest form. In r²SCAN, at the interface, the cell without the guest is magnetic, which may be an artefact.", "r²SCAN": -1.07, "PBEsol": -1.18, "RPBE": -0.99}], "agreement": {"margin": 0.05, "PBEsol against r²SCAN": {"on_each_member's_sign": {"agree": 4, "disagree": 0}, "on_each_pair's_order": {"agree": 6, "disagree": 0}, "mean_difference": 0.237, "mean_absolute_difference_as_percent_of_the_mean_size": 13.7, "mean_absolute_difference_in_changes_between_members_as_percent_of_their_mean_size": 27.0}, "RPBE against r²SCAN": {"on_each_member's_sign": {"agree": 4, "disagree": 0}, "on_each_pair's_order": {"agree": 6, "disagree": 0}, "mean_difference": 0.26, "mean_absolute_difference_as_percent_of_the_mean_size": 12.1, "mean_absolute_difference_in_changes_between_members_as_percent_of_their_mean_size": 16.4}}}, {"quantity": "change in the ideal work of separation, in eV for each guest, when the interface is parted into two free faces, with the guest on the face of the wire", "methods_and_checks": [{"for": ["C in place of Si", "S in place of Si", "Cl in place of Si"], "about": "r²SCAN relaxations, from a learned potential's search, with the other methods as single points on those structures, scaled to their own lattices. They're at 0 K, with one guest in a small periodic cell. A guest is kept to its named sort of site, in the bulk too, though it may prefer another. In our tests on 6 cases at interfaces, twice the area moved the lowest segregation energy by 0.04 eV on average (8% of the mean size, and at most 0.11 eV), and the change in the work of separation by 0.07 eV on average (8% of the mean size, and at most 0.18 eV). Harder searches on other potentials found a form over 0.05 eV lower, in the bulk or at the interface, in none of 20 random cases, and on the faces in 4 of 20. None of those tests had a compound wire or SiO2. This sort missed its lab check, of the sign of a guest's effect on adhesion. With the guest in the lowest form that counted on either face, r²SCAN (in some cases r²SCAN+rVV10) had the right sign in 12 of 13 cases where it lowers a measured adhesion, and in 6 of 11 where it raises one (3 of 11 before we found values on oxides' faces unsound, and stopped counting them). With the guest kept on the wire's face those were 9 of 13 and 9 of 11. Most of the measurements are loose, and a bare face can be far more reactive than a real one."}, {"for": ["Co in place of Si"], "about": "r²SCAN relaxations, from a learned potential's search, with the other methods as single points on those structures, scaled to their own lattices. They're at 0 K, with one guest in a small periodic cell. A guest is kept to its named sort of site, in the bulk too, though it may prefer another. In our tests on 6 cases at interfaces, twice the area moved the lowest segregation energy by 0.04 eV on average (8% of the mean size, and at most 0.11 eV), and the change in the work of separation by 0.07 eV on average (8% of the mean size, and at most 0.18 eV). Harder searches on other potentials found a form over 0.05 eV lower, in the bulk or at the interface, in none of 20 random cases, and on the faces in 4 of 20. None of those tests had a compound wire or SiO2. This sort missed its lab check, of the sign of a guest's effect on adhesion. With the guest in the lowest form that counted on either face, r²SCAN (in some cases r²SCAN+rVV10) had the right sign in 12 of 13 cases where it lowers a measured adhesion, and in 6 of 11 where it raises one (3 of 11 before we found values on oxides' faces unsound, and stopped counting them). With the guest kept on the wire's face those were 9 of 13 and 9 of 11. Most of the measurements are loose, and a bare face can be far more reactive than a real one."}], "members": [{"member": "C in place of Si", "note": "r²SCAN gives CoSi moments here that are probably that functional's error, and which have moved its values at such interfaces by up to about 30%. So the other methods are the better guide. Some forms at the interface were set aside, since their host stayed below the clean cell's energy without the guest. So that cell isn't its own lowest form. A form at the interface that relaxed about 0.2 eV lower isn't counted, since in it the host took a lower form of its own, whose gain isn't in that figure. In r²SCAN, at the interface, the final single point has forces of up to 0.25 eV/Å, so the form may lie somewhat lower. In r²SCAN, at the interface, the cell without the guest is magnetic, which may be an artefact. In r²SCAN and RPBE, on the faces, the cell without the guest is magnetic, which may be an artefact. The clean CoSi parts more easily within itself, so this isn't where the joint would break, and its own atoms may also gain by staying on the other face.", "r²SCAN": 1.57, "PBEsol": 1.4, "RPBE": 1.34}, {"member": "S in place of Si", "note": "r²SCAN gives CoSi moments here that are probably that functional's error, and which have moved its values at such interfaces by up to about 30%. So the other methods are the better guide. In r²SCAN, at the interface, the cell without the guest is magnetic, which may be an artefact. In r²SCAN and RPBE, on the faces, the cell without the guest is magnetic, which may be an artefact. The clean CoSi parts more easily within itself, so this isn't where the joint would break, and its own atoms may also gain by staying on the other face.", "r²SCAN": -0.73, "PBEsol": -0.69, "RPBE": -0.69}, {"member": "Cl in place of Si", "note": "r²SCAN gives CoSi moments here that are probably that functional's error, and which have moved its values at such interfaces by up to about 30%. So the other methods are the better guide. In r²SCAN, at the interface, the cell without the guest is magnetic, which may be an artefact. In r²SCAN and RPBE, on the faces, the cell without the guest is magnetic, which may be an artefact. The clean CoSi parts more easily within itself, so this isn't where the joint would break, and its own atoms may also gain by staying on the other face.", "r²SCAN": -2.64, "PBEsol": -2.21, "RPBE": -2.46}, {"member": "Co in place of Si", "note": "r²SCAN gives CoSi moments here that are probably that functional's error, and which have moved its values at such interfaces by up to about 30%. So the other methods are the better guide. Some forms at the interface were set aside, since their host stayed below the clean cell's energy without the guest. So that cell isn't its own lowest form. In r²SCAN, at the interface, the cell without the guest is magnetic, which may be an artefact. In r²SCAN and RPBE, on the faces, the cell without the guest is magnetic, which may be an artefact. The clean CoSi parts more easily within itself, so this isn't where the joint would break, and its own atoms may also gain by staying on the other face.", "r²SCAN": 0.66, "PBEsol": 0.87, "RPBE": 0.65}], "agreement": {"margin": 0.05, "PBEsol against r²SCAN": {"on_each_member's_sign": {"agree": 4, "disagree": 0}, "on_each_pair's_order": {"agree": 6, "disagree": 0}, "mean_difference": 0.128, "mean_absolute_difference_as_percent_of_the_mean_size": 15.2, "mean_absolute_difference_in_changes_between_members_as_percent_of_their_mean_size": 14.1}, "RPBE against r²SCAN": {"on_each_member's_sign": {"agree": 4, "disagree": 0}, "on_each_pair's_order": {"agree": 6, "disagree": 0}, "mean_difference": -0.005, "mean_absolute_difference_as_percent_of_the_mean_size": 8.2, "mean_absolute_difference_in_changes_between_members_as_percent_of_their_mean_size": 9.1}}}, {"quantity": "change in the ideal work of separation, in eV for each guest, when the interface is parted into two free faces, with the guest on the face of the other material", "methods_and_checks": [{"for": ["C in place of Si", "S in place of Si", "Cl in place of Si"], "about": "r²SCAN relaxations, from a learned potential's search, with the other methods as single points on those structures, scaled to their own lattices. They're at 0 K, with one guest in a small periodic cell. A guest is kept to its named sort of site, in the bulk too, though it may prefer another. In our tests on 6 cases at interfaces, twice the area moved the lowest segregation energy by 0.04 eV on average (8% of the mean size, and at most 0.11 eV), and the change in the work of separation by 0.07 eV on average (8% of the mean size, and at most 0.18 eV). Harder searches on other potentials found a form over 0.05 eV lower, in the bulk or at the interface, in none of 20 random cases, and on the faces in 4 of 20. None of those tests had a compound wire or SiO2. This sort missed its lab check, of the sign of a guest's effect on adhesion. With the guest in the lowest form that counted on either face, r²SCAN (in some cases r²SCAN+rVV10) had the right sign in 12 of 13 cases where it lowers a measured adhesion, and in 6 of 11 where it raises one (3 of 11 before we found values on oxides' faces unsound, and stopped counting them). With the guest kept on the wire's face those were 9 of 13 and 9 of 11. Most of the measurements are loose, and a bare face can be far more reactive than a real one."}, {"for": ["Co in place of Si"], "about": "r²SCAN relaxations, from a learned potential's search, with the other methods as single points on those structures, scaled to their own lattices. They're at 0 K, with one guest in a small periodic cell. A guest is kept to its named sort of site, in the bulk too, though it may prefer another. In our tests on 6 cases at interfaces, twice the area moved the lowest segregation energy by 0.04 eV on average (8% of the mean size, and at most 0.11 eV), and the change in the work of separation by 0.07 eV on average (8% of the mean size, and at most 0.18 eV). Harder searches on other potentials found a form over 0.05 eV lower, in the bulk or at the interface, in none of 20 random cases, and on the faces in 4 of 20. None of those tests had a compound wire or SiO2. This sort missed its lab check, of the sign of a guest's effect on adhesion. With the guest in the lowest form that counted on either face, r²SCAN (in some cases r²SCAN+rVV10) had the right sign in 12 of 13 cases where it lowers a measured adhesion, and in 6 of 11 where it raises one (3 of 11 before we found values on oxides' faces unsound, and stopped counting them). With the guest kept on the wire's face those were 9 of 13 and 9 of 11. Most of the measurements are loose, and a bare face can be far more reactive than a real one."}], "members": [{"member": "C in place of Si", "note": "r²SCAN gives CoSi moments here that are probably that functional's error, and which have moved its values at such interfaces by up to about 30%. So the other methods are the better guide. Some forms at the interface were set aside, since their host stayed below the clean cell's energy without the guest. So that cell isn't its own lowest form. A form at the interface that relaxed about 0.2 eV lower isn't counted, since in it the host took a lower form of its own, whose gain isn't in that figure. In r²SCAN, at the interface, the final single point has forces of up to 0.25 eV/Å, so the form may lie somewhat lower. In r²SCAN, at the interface, the cell without the guest is magnetic, which may be an artefact. In r²SCAN and RPBE, on the faces, the cell without the guest is magnetic, which may be an artefact. The clean CoSi parts more easily within itself, so this isn't where the joint would break, and its own atoms may also gain by staying on the other face.", "r²SCAN": -0.36, "PBEsol": 0.2, "RPBE": -0.36}, {"member": "S in place of Si", "note": "r²SCAN gives CoSi moments here that are probably that functional's error, and which have moved its values at such interfaces by up to about 30%. So the other methods are the better guide. In r²SCAN, at the interface, the cell without the guest is magnetic, which may be an artefact. In r²SCAN and RPBE, on the faces, the cell without the guest is magnetic, which may be an artefact. The clean CoSi parts more easily within itself, so this isn't where the joint would break, and its own atoms may also gain by staying on the other face.", "r²SCAN": -2.03, "PBEsol": -1.29, "RPBE": -1.85}, {"member": "Cl in place of Si", "note": "r²SCAN gives CoSi moments here that are probably that functional's error, and which have moved its values at such interfaces by up to about 30%. So the other methods are the better guide. In r²SCAN, at the interface, the cell without the guest is magnetic, which may be an artefact. In r²SCAN and RPBE, on the faces, the cell without the guest is magnetic, which may be an artefact. The clean CoSi parts more easily within itself, so this isn't where the joint would break, and its own atoms may also gain by staying on the other face.", "r²SCAN": -3.37, "PBEsol": -2.64, "RPBE": -3.07}, {"member": "Co in place of Si", "note": "r²SCAN gives CoSi moments here that are probably that functional's error, and which have moved its values at such interfaces by up to about 30%. So the other methods are the better guide. Some forms at the interface were set aside, since their host stayed below the clean cell's energy without the guest. So that cell isn't its own lowest form. In r²SCAN, at the interface, the cell without the guest is magnetic, which may be an artefact. In r²SCAN and RPBE, on the faces, the cell without the guest is magnetic, which may be an artefact. The clean CoSi parts more easily within itself, so this isn't where the joint would break, and its own atoms may also gain by staying on the other face.", "r²SCAN": 1.69, "PBEsol": 2.11, "RPBE": 1.42}], "agreement": {"margin": 0.05, "PBEsol against r²SCAN": {"on_each_member's_sign": {"agree": 3, "disagree": 1}, "on_each_pair's_order": {"agree": 6, "disagree": 0}, "mean_difference": 0.612, "mean_absolute_difference_as_percent_of_the_mean_size": 32.9, "mean_absolute_difference_in_changes_between_members_as_percent_of_their_mean_size": 6.7}, "RPBE against r²SCAN": {"on_each_member's_sign": {"agree": 4, "disagree": 0}, "on_each_pair's_order": {"agree": 6, "disagree": 0}, "mean_difference": 0.0525, "mean_absolute_difference_as_percent_of_the_mean_size": 10.1, "mean_absolute_difference_in_changes_between_members_as_percent_of_their_mean_size": 11.2}}}]}